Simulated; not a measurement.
{"formula": "Rb2Y2TeSe3", "space_group": "P3m1", "property": "Bader charges", "method": {"name": "r²SCAN+rVV10, with Bader's analysis of the density", "program": "our DFT code", "known_error": "In our tests on over 100 crystals, our DFT code's and VASP's mean charges of an element differed by 0.01 e in the median, and by about 0.3 e at most, in perchlorates, where our DFT code's match a calculation with all the electrons."}, "notes": ["Sites are numbered by element in the order of the structure's list, and are given only where an element's atoms differ by 0.05 e or more.", "A Bader charge is not an oxidation state: in a salt it's usually smaller, and in an alloy it also counts how the atoms share the space.", "Our own script averages the atoms' charges, and gives any maximum of the density on a bond between two like atoms of a non-metal or metalloid to those atoms.", "The values leave out spin–orbit coupling.", "The remaining notes are on the crystal's structure and ground state.", "The gap in r²SCAN+rVV10 is typically 20 to 30% too narrow, by our tests.", "With spin–orbit coupling a gap in r²SCAN+rVV10 is usually too narrow, so it needn't be nearer the real one than the gap without."], "values": {"mean_charges_e": {"Rb": 0.78, "Y": 1.95, "Te": -1.3, "Se": -1.39}, "charges_of_unlike_sites_e": {"Y1": 1.99, "Y2": 1.92}, "mean_basin_volumes_Å3": {"Rb": 28.5, "Y": 15.7, "Te": 46.3, "Se": 39.3}}, "structure": {"cell": {"a": 4.261, "c": 16.127}, "sites": [["Rb", "1a", 0, 0, 0], ["Rb", "1b", "1/3", "2/3", 0.4853], ["Y", "1c", "2/3", "1/3", 0.2426], ["Y", "1c", "2/3", "1/3", 0.7581], ["Te", "1a", 0, 0, 0.6454], ["Se", "1a", 0, 0, 0.3379], ["Se", "1b", "1/3", "2/3", 0.1472], ["Se", "1b", "1/3", "2/3", 0.8523]], "relaxed_in": "r²SCAN+rVV10", "starting_structure": "a calculated one from the Open Quantum Materials Database"}, "ground_state": {"method": "r²SCAN+rVV10", "program": "our DFT code", "energy_above_hull_meV_per_atom": 13, "magnetic_order": "none"}, "run_times": {"this_property": ["Our DFT code, r²SCAN+rVV10 single point with Bader charges (8 atoms, 225 k-points): 38 s on 4 vCPUs (Intel Xeon)."]}}